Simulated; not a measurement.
{"formula": "NbRhAl", "space_group": "P6_3/mmc", "property": "Bader charges", "method": {"name": "r²SCAN, with Bader's analysis of the density", "program": "our DFT code", "known_error": "In our tests on over 100 crystals, our DFT code's and VASP's mean charges of an element differed by 0.01 e in the median, and by about 0.3 e at most, in perchlorates, where our DFT code's match a calculation with all the electrons."}, "notes": ["A Bader charge is not an oxidation state: in a salt it's usually smaller, and in an alloy it also counts how the atoms share the space.", "Our own script averages the atoms' charges, and gives any maximum of the density on a bond between two like atoms of a non-metal or metalloid to those atoms.", "Electrons between the atoms, as in an electride, count as an atom's unless the density has a maximum there."], "structure": {"cell": {"a": 4.492, "c": 5.218}, "sites": [["Nb", "2a", 0, 0, 0], ["Rh", "2c", "1/3", "2/3", 0.25], ["Al", "2d", "1/3", "2/3", 0.75]], "relaxed_in": "r²SCAN", "starting_structure": "a calculated one from the Alexandria database"}, "values": {"mean_charges_e": {"Nb": 0.76, "Rh": -2.18, "Al": 1.41}, "mean_basin_volumes_Å3": {"Nb": 14.7, "Rh": 22.9, "Al": 8.0}}, "ground_state": {"method": "r²SCAN", "program": "our DFT code", "energy_above_hull_meV_per_atom": 91, "magnetic_order": "none"}, "run_times": {"this_property": ["Our DFT code, r²SCAN single point with Bader charges (6 atoms, 1,210 k-points): 11 s on 4 vCPUs (AMD EPYC)."]}}